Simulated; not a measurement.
{"series": "elimination from an adsorbed fragment, as the face changes (reaction: BCl₂* + H* → BCl* + HCl(g); crystal: Ge; cover of the other sites: H)", "what_changes": "the face", "about": "These values are gathered from the members' own records, and the series may have further members that aren't given here. A pair of members is compared in the methods that have both. The methods disagree on it if two put it in opposite orders, each by more than any stated margin, and it's otherwise too close to tell if one is within that margin. Signs are counted likewise. A percentage is null where the mean size is within the margin. Agreement between methods doesn't show that they're right.", "quantities": [{"quantity": "the barrier from the lowest earlier minimum on the surface to the saddle, in eV", "methods_and_checks": ["Plane-wave PAW DFT on slabs in the DFT code, with no zero-point terms. A learned potential proposed the structures, r²SCAN+rVV10 converged them, and any other method is a single point on those. This sort of step hasn't been checked against measurements. Where 17 of our saddles' energies from the gas were set against experiments, mostly for small molecules on silicon and metals, r²SCAN+rVV10 was off by 0.38 eV on average (70% of their mean size), and too low in 16. On the same structures the error was 0.30 eV (55%) in rev-vdW-DF2, 0.28 eV (51%) in RPBE. RPBE has no dispersion term, so can put a state that dispersion binds, as it does a large adsorbed molecule, far too high. The methods' agreement is therefore also counted without it."], "members": [{"member": "(001)-2×1, at the two atoms of one dimer (Ge–BCl₂ and Ge–H)", "note": "Its own record lists a doubt.", "r²SCAN+rVV10": 2.4, "HSE06-D3(BJ)": 2.54, "rev-vdW-DF2": 2.22, "RPBE": 2.35, "ωB97M-V": 2.93}, {"member": "(110), at two bonded surface atoms (Ge–BCl₂ and Ge–H)", "note": "Its own record lists a doubt.", "r²SCAN+rVV10": 2.74, "HSE06-D3(BJ)": 2.8, "rev-vdW-DF2": 2.45, "RPBE": 2.4, "ωB97M-V": 3.06}], "agreement": {"margin": 0.03, "all methods but RPBE": {"on_each_member's_sign": {"agree": 2, "disagree": 0}, "on_each_pair's_order": {"agree": 1, "disagree": 0}}, "all methods": {"on_each_member's_sign": {"agree": 2, "disagree": 0}, "on_each_pair's_order": {"agree": 1, "disagree": 0}}, "HSE06-D3(BJ) against r²SCAN+rVV10": {"on_each_member's_sign": {"agree": 2, "disagree": 0}, "on_each_pair's_order": {"agree": 1, "disagree": 0}, "mean_difference": 0.1, "mean_absolute_difference_as_percent_of_the_mean_size": 3.9, "mean_absolute_difference_in_changes_between_members_as_percent_of_their_mean_size": 23.5}, "rev-vdW-DF2 against r²SCAN+rVV10": {"on_each_member's_sign": {"agree": 2, "disagree": 0}, "on_each_pair's_order": {"agree": 1, "disagree": 0}, "mean_difference": -0.235, "mean_absolute_difference_as_percent_of_the_mean_size": 9.1, "mean_absolute_difference_in_changes_between_members_as_percent_of_their_mean_size": 32.4}, "ωB97M-V against r²SCAN+rVV10": {"on_each_member's_sign": {"agree": 2, "disagree": 0}, "on_each_pair's_order": {"agree": 1, "disagree": 0}, "mean_difference": 0.425, "mean_absolute_difference_as_percent_of_the_mean_size": 16.5, "mean_absolute_difference_in_changes_between_members_as_percent_of_their_mean_size": 61.8}, "RPBE against r²SCAN+rVV10": {"on_each_member's_sign": {"agree": 2, "disagree": 0}, "on_each_pair's_order": {"agree": 1, "disagree": 0}, "mean_difference": -0.195, "mean_absolute_difference_as_percent_of_the_mean_size": 7.6, "mean_absolute_difference_in_changes_between_members_as_percent_of_their_mean_size": 85.3}}}, {"quantity": "the largest rise on the whole way from the reactants to the products, any desorption included, in eV", "methods_and_checks": ["Plane-wave PAW DFT on slabs in the DFT code, with no zero-point terms. A learned potential proposed the structures, r²SCAN+rVV10 converged them, and any other method is a single point on those. This sort of step hasn't been checked against measurements. Where 17 of our saddles' energies from the gas were set against experiments, mostly for small molecules on silicon and metals, r²SCAN+rVV10 was off by 0.38 eV on average (70% of their mean size), and too low in 16. On the same structures the error was 0.30 eV (55%) in rev-vdW-DF2, 0.28 eV (51%) in RPBE. RPBE has no dispersion term, so can put a state that dispersion binds, as it does a large adsorbed molecule, far too high. The methods' agreement is therefore also counted without it."], "members": [{"member": "(001)-2×1, at the two atoms of one dimer (Ge–BCl₂ and Ge–H)", "note": "Its own record lists a doubt.", "r²SCAN+rVV10": 2.4, "HSE06-D3(BJ)": 2.54, "rev-vdW-DF2": 2.22, "RPBE": 2.35, "ωB97M-V": 2.93}, {"member": "(110), at two bonded surface atoms (Ge–BCl₂ and Ge–H)", "note": "Its own record lists a doubt.", "r²SCAN+rVV10": 2.92, "HSE06-D3(BJ)": 2.96, "rev-vdW-DF2": 2.51, "RPBE": 2.4, "ωB97M-V": 3.18}], "agreement": {"margin": 0.03, "all methods but RPBE": {"on_each_member's_sign": {"agree": 2, "disagree": 0}, "on_each_pair's_order": {"agree": 1, "disagree": 0}}, "all methods": {"on_each_member's_sign": {"agree": 2, "disagree": 0}, "on_each_pair's_order": {"agree": 1, "disagree": 0}}, "HSE06-D3(BJ) against r²SCAN+rVV10": {"on_each_member's_sign": {"agree": 2, "disagree": 0}, "on_each_pair's_order": {"agree": 1, "disagree": 0}, "mean_difference": 0.09, "mean_absolute_difference_as_percent_of_the_mean_size": 3.4, "mean_absolute_difference_in_changes_between_members_as_percent_of_their_mean_size": 19.2}, "rev-vdW-DF2 against r²SCAN+rVV10": {"on_each_member's_sign": {"agree": 2, "disagree": 0}, "on_each_pair's_order": {"agree": 1, "disagree": 0}, "mean_difference": -0.295, "mean_absolute_difference_as_percent_of_the_mean_size": 11.1, "mean_absolute_difference_in_changes_between_members_as_percent_of_their_mean_size": 44.2}, "ωB97M-V against r²SCAN+rVV10": {"on_each_member's_sign": {"agree": 2, "disagree": 0}, "on_each_pair's_order": {"agree": 1, "disagree": 0}, "mean_difference": 0.395, "mean_absolute_difference_as_percent_of_the_mean_size": 14.8, "mean_absolute_difference_in_changes_between_members_as_percent_of_their_mean_size": 51.9}, "RPBE against r²SCAN+rVV10": {"on_each_member's_sign": {"agree": 2, "disagree": 0}, "on_each_pair's_order": {"agree": 1, "disagree": 0}, "mean_difference": -0.285, "mean_absolute_difference_as_percent_of_the_mean_size": 10.7, "mean_absolute_difference_in_changes_between_members_as_percent_of_their_mean_size": 90.4}}}, {"quantity": "the reaction energy, in eV", "methods_and_checks": ["Plane-wave PAW DFT on slabs in the DFT code, with no zero-point terms. A learned potential proposed the structures, r²SCAN+rVV10 converged them, and any other method is a single point on those. This sort of step hasn't been checked against measurements. Where 17 of our saddles' energies from the gas were set against experiments, mostly for small molecules on silicon and metals, r²SCAN+rVV10 was off by 0.38 eV on average (70% of their mean size), and too low in 16. On the same structures the error was 0.30 eV (55%) in rev-vdW-DF2, 0.28 eV (51%) in RPBE. RPBE has no dispersion term, so can put a state that dispersion binds, as it does a large adsorbed molecule, far too high. The methods' agreement is therefore also counted without it."], "members": [{"member": "(001)-2×1, at the two atoms of one dimer (Ge–BCl₂ and Ge–H)", "note": "Its own record lists a doubt.", "r²SCAN+rVV10": 2.33, "HSE06-D3(BJ)": 2.39, "rev-vdW-DF2": 2.06, "RPBE": 1.84, "ωB97M-V": 2.68}, {"member": "(110), at two bonded surface atoms (Ge–BCl₂ and Ge–H)", "note": "Its own record lists a doubt.", "r²SCAN+rVV10": 2.63, "HSE06-D3(BJ)": 2.71, "rev-vdW-DF2": 2.31, "RPBE": 1.95, "ωB97M-V": 3.01}], "agreement": {"margin": 0.03, "all methods but RPBE": {"on_each_member's_sign": {"agree": 2, "disagree": 0}, "on_each_pair's_order": {"agree": 1, "disagree": 0}}, "all methods": {"on_each_member's_sign": {"agree": 2, "disagree": 0}, "on_each_pair's_order": {"agree": 1, "disagree": 0}}, "HSE06-D3(BJ) against r²SCAN+rVV10": {"on_each_member's_sign": {"agree": 2, "disagree": 0}, "on_each_pair's_order": {"agree": 1, "disagree": 0}, "mean_difference": 0.07, "mean_absolute_difference_as_percent_of_the_mean_size": 2.8, "mean_absolute_difference_in_changes_between_members_as_percent_of_their_mean_size": 6.7}, "rev-vdW-DF2 against r²SCAN+rVV10": {"on_each_member's_sign": {"agree": 2, "disagree": 0}, "on_each_pair's_order": {"agree": 1, "disagree": 0}, "mean_difference": -0.295, "mean_absolute_difference_as_percent_of_the_mean_size": 11.9, "mean_absolute_difference_in_changes_between_members_as_percent_of_their_mean_size": 16.7}, "ωB97M-V against r²SCAN+rVV10": {"on_each_member's_sign": {"agree": 2, "disagree": 0}, "on_each_pair's_order": {"agree": 1, "disagree": 0}, "mean_difference": 0.365, "mean_absolute_difference_as_percent_of_the_mean_size": 14.7, "mean_absolute_difference_in_changes_between_members_as_percent_of_their_mean_size": 10.0}, "RPBE against r²SCAN+rVV10": {"on_each_member's_sign": {"agree": 2, "disagree": 0}, "on_each_pair's_order": {"agree": 1, "disagree": 0}, "mean_difference": -0.585, "mean_absolute_difference_as_percent_of_the_mean_size": 23.6, "mean_absolute_difference_in_changes_between_members_as_percent_of_their_mean_size": 63.3}}}]}